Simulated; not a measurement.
{"formula": "Sr2MgNiIn6", "space_group": "P-3m1", "property": "relaxed structure and formation energy", "method": {"name": "r²SCAN", "program": "dft", "known_error": "On alloys and other crystals with few anions or none in our tests, it missed measured formation enthalpies by 0.05 eV per atom and volumes by 1.5% on average. Its competing phases and elements may have used any of our builds. Put on one zero, their energies agreed within 0.13 meV per atom in nine of ten, but about one magnetic run in fifty ended in another state."}, "notes": ["A learned potential took the relaxation's first steps, and DFT finished it. No distortion of lower symmetry was looked for, except any that an order of spins or orbitals brings, so the crystal may be unstable against one.", "The hull is built from a list of measured and predicted phases of these elements, in the same method. Most of those were relaxed by a learned potential and then loosely by DFT, which in a few left the potential's cell as it was.", "In our tests the cohesive energies of 22 transition metals missed by 0.4 eV per atom on average, and a compound carries its elements' errors in proportion.", "The states at the Fermi level are averaged over about 0.1 eV.", "Our list of phases has no other structure of this formula, so none was compared."], "structure": {"cell": {"a": 6.959, "c": 6.278}, "sites": [["Sr", "2d", "1/3", "2/3", 0.1636], ["Mg", "1a", 0, 0, 0], ["Ni", "1b", 0, 0, 0.5], ["In", "6i", 0.1891, 0.8109, 0.6837]], "relaxed_in": "r²SCAN", "before_relaxation": {"source": "a calculated one from the Alexandria database", "space_group": "P-3m1", "cell": {"a": 7.044, "c": 6.312}, "sites": [["Sr", "2d", "1/3", "2/3", 0.1666], ["Mg", "1a", 0, 0, 0], ["Ni", "1b", 0, 0, 0.5], ["In", "6i", 0.1885, 0.8115, 0.6875]]}}, "values": {"formation_energy_eV_per_atom": -0.372, "energy_above_hull_meV_per_atom": 83, "cohesive_energy_eV_per_atom": 2.81, "band_gap_eV": 0.0, "states_at_fermi_level_per_eV_per_atom": 0.45, "unenhanced_sommerfeld_coefficient_mJ_per_K2_per_mol_of_atoms": 1.06, "density_g_per_cm3": 5.97, "volume_Å3_per_atom": 26.33, "magnetic_order": "none", "dimensions_of_bonding": 3, "is_polar": false, "nearest_neighbours_Å": {"Ni–In": 2.55, "Mg–In": 3.02, "Sr–In": 3.48}, "neighbours": {"Sr": "12 In (3 at 3.48, 6 at 3.62 and 3 at 3.70 Å)", "Mg": "6 In at 3.02 Å and 2 Ni at 3.14 Å", "Ni": "6 In at 2.55 Å and 2 Mg at 3.14 Å", "In": "1 Ni at 2.55 Å, 4 In (2 at 3.01 and 2 at 3.24 Å), 1 Mg at 3.02 Å and 4 Sr (1 at 3.48, 2 at 3.62 and 1 at 3.70 Å)"}, "lowest_mixture_of_other_formulas": [{"formula": "SrIn2", "space_group": "P6_3/mmc", "share_of_atoms": 0.4, "formation_energy_eV_per_atom": -0.621, "structure_is_from": "the Materials Project"}, {"formula": "SrMgIn3", "space_group": "I-4m2", "share_of_atoms": 0.333, "formation_energy_eV_per_atom": -0.444, "structure_is_from": "the Materials Project"}, {"formula": "Ni2In3", "space_group": "P-3m1", "share_of_atoms": 0.167, "formation_energy_eV_per_atom": -0.223, "structure_is_from": "the Materials Project"}, {"formula": "MgNiIn", "space_group": "Fddd", "share_of_atoms": 0.1, "formation_energy_eV_per_atom": -0.218, "structure_is_from": "Alexandria"}], "energy_above_that_mixture_meV_per_atom": 83}, "notes_on_the_results": {"notes": ["The formation energy is relative to fcc Sr (ferromagnetic in r²SCAN, unlike the real metal; the moments lower that metal by about 8 meV per Sr atom), hcp Mg, ferromagnetic fcc Ni and tetragonal In.", "No moments survive from a start with parallel spins."]}, "run_times": {"relaxation_and_ground_state": ["The learned potential PET-OMat, first guess at the structure, which DFT may not use (10 atoms): 8 s on 4 vCPUs (Intel Xeon).", "r²SCAN single point, 4 runs (10 atoms): from 9 s (48 k-points, spin-polarised) to 20 s (384 k-points) on 4 vCPUs (AMD EPYC), summing to 57 s.", "r²SCAN relaxation (10 atoms, 162 k-points, 5 steps): 12 s on 16 vCPUs (AMD EPYC).", "r²SCAN single point with band energies (10 atoms, 180 k-points, bands at 114 k-points): 13 s on 16 vCPUs (AMD EPYC).", "Together these used 11 vCPU-minutes."]}}